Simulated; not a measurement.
{"formula": "Ca2Cu15Ag2", "space_group": "R-3m", "property": "Bader charges", "method": {"name": "r²SCAN, with Bader's analysis of the density", "program": "our DFT code", "known_error": "In our tests on over 100 crystals, our DFT code's and VASP's mean charges of an element differed by 0.01 e in the median, and by about 0.3 e at most, in perchlorates, where our DFT code's match a calculation with all the electrons."}, "notes": ["Sites are numbered by element in the order of the structure's list, and are given only where an element's atoms differ by 0.05 e or more.", "A Bader charge is not an oxidation state: in a salt it's usually smaller, and in an alloy it also counts how the atoms share the space.", "Our own script averages the atoms' charges, and gives any maximum of the density on a bond between two like atoms of a non-metal or metalloid to those atoms.", "Electrons between the atoms, as in an electride, count as an atom's unless the density has a maximum there."], "structure": {"cell": {"a": 8.646, "c": 12.411}, "sites": [["Ca", "6c", 0, 0, 0.347], ["Cu", "9d", 0.5, 0, 0.5], ["Cu", "18f", 0.3009, 0, 0], ["Cu", "18h", 0.1656, 0.8344, 0.489], ["Ag", "6c", 0, 0, 0.1051]], "relaxed_in": "r²SCAN", "starting_structure": "a calculated one from the Alexandria database"}, "values": {"mean_charges_e": {"Ca": 1.41, "Cu": -0.17, "Ag": -0.16}, "charges_of_unlike_sites_e": {"Cu1": -0.12, "Cu2": -0.15, "Cu3": -0.21}, "mean_basin_volumes_Å3": {"Ca": 13.0, "Cu": 13.9, "Ag": 16.7}}, "ground_state": {"method": "r²SCAN", "program": "our DFT code", "energy_above_hull_meV_per_atom": 33, "magnetic_order": "none"}, "run_times": {"this_property": ["Our DFT code, r²SCAN single point with Bader charges (19 atoms, 400 k-points): 34 s on 16 vCPUs (Intel Xeon)."]}}